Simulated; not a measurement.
{"formula": "YNiP", "space_group": "P-6m2", "property": "relaxed structure and formation energy", "method": {"name": "r²SCAN", "program": "dft", "known_error": "On compounds other than oxides and halides in our tests, it missed measured formation enthalpies by 0.06 eV per atom and volumes by 1.6% on average. Its competing phases and elements may have used any of our builds. Put on one zero, their energies agreed within 0.13 meV per atom in nine of ten, but about one magnetic run in fifty ended in another state."}, "notes": ["A learned potential took the relaxation's first steps, and DFT finished it. No distortion of lower symmetry was looked for, except any that an order of spins or orbitals brings, so the crystal may be unstable against one.", "The hull is built from a list of measured and predicted phases of these elements, in the same method. Most of those were relaxed by a learned potential and then loosely by DFT, which in a few left the potential's cell as it was.", "In our tests the cohesive energies of 22 transition metals missed by 0.4 eV per atom on average, and a compound carries its elements' errors in proportion.", "The states at the Fermi level are averaged over about 0.1 eV.", "The formation energy is relative to hcp Y (ferromagnetic in r²SCAN, unlike the real metal; the moments lower that metal by about 40 meV per Y atom), ferromagnetic fcc Ni and black P (measured enthalpies usually start from red P or else from white P, which lies higher)."], "values": {"formation_energy_eV_per_atom": -1.335, "energy_above_hull_meV_per_atom": 0, "cohesive_energy_eV_per_atom": 5.39, "band_gap_eV": 0.0, "states_at_fermi_level_per_eV_per_atom": 0.46, "unenhanced_sommerfeld_coefficient_mJ_per_K2_per_mol_of_atoms": 1.08, "density_g_per_cm3": 5.85, "volume_Å3_per_atom": 16.91, "magnetic_order": "none", "dimensions_of_bonding": 3, "is_polar": false, "nearest_neighbours_Å": {"Ni–P": 2.23, "Y–Ni": 2.97}, "neighbours": {"Y": "6 Ni at 2.97 Å and 6 P at 2.97 Å [YP₆ trigonal prism]", "Ni": "3 P at 2.23 Å and 6 Y at 2.97 Å [NiP₃ trigonal plane]", "P": "3 Ni at 2.23 Å and 6 Y at 2.97 Å"}, "shortest_distances_of_other_pairs_Å": {"Y–Y": 3.86, "Ni–Ni": 3.86}, "lowest_mixture_of_other_formulas": [{"formula": "Y2NiP2", "space_group": "P6_3/mmc", "share_of_atoms": 0.722, "formation_energy_eV_per_atom": -1.532, "structure_is_from": "Alexandria"}, {"formula": "Y2Ni7P4", "space_group": "Pmn2_1", "share_of_atoms": 0.144, "formation_energy_eV_per_atom": -0.935, "structure_is_by_analogy": true}, {"formula": "YNi5", "space_group": "P6/mmm", "share_of_atoms": 0.133, "formation_energy_eV_per_atom": -0.292, "structure_is_from": "the Materials Project"}], "energy_above_that_mixture_meV_per_atom": -54}, "structure": {"cell": {"a": 3.863, "c": 3.923}, "sites": [["Y", "1a", 0, 0, 0], ["Ni", "1d", "1/3", "2/3", 0.5], ["P", "1f", "2/3", "1/3", 0.5]], "relaxed_in": "r²SCAN", "before_relaxation": {"source": "a calculated one from the Alexandria database", "space_group": "P-6m2", "cell": {"a": 3.889, "c": 3.924}, "sites": [["Y", "1a", 0, 0, 0], ["Ni", "1d", "1/3", "2/3", 0.5], ["P", "1f", "2/3", "1/3", 0.5]]}}, "notes_on_the_results": {"notes": ["Through its 6 P, Y shares faces with 2 Y, edges with 6 Y and 6 Ni, and corners with 12 Y (Y–P–Y 136°) and 6 Ni. Through its 3 P, Ni shares edges with 6 Y, and corners with 6 Y and 6 Ni (Ni–P–Ni 120°).", "Another structure of this formula, one from the Materials Project in space group P6_3/mmc, is level with the crystal, and has nearly the same volume.", "The relaxed crystal is itself among the listed phases, one built by analogy with a form of YNiAs.", "No lower state came from starting with parallel or opposed spins."]}, "run_times": {"relaxation_and_ground_state": ["The learned potential PET-OMat, first guess at the structure, which DFT may not use (3 atoms): 10 s on 4 vCPUs (AMD EPYC).", "r²SCAN single point, 11 runs: from 5 s (3 atoms, 9×9×9 k-mesh, light settings) to 19 s (6 atoms, 450 k-points, spin-polarised, light settings) on 4 vCPUs (AMD EPYC), summing to 96 s.", "r²SCAN relaxation (3 atoms, 10×10×10 k-mesh, 6 steps): 11 s on 4 vCPUs (AMD EPYC).", "r²SCAN relaxation (3 atoms, 17×17×17 k-mesh, 5 steps): 12 s on 16 vCPUs (AMD EPYC).", "r²SCAN single point with band energies (3 atoms, 10×10×10 k-mesh, bands at 321 k-points): 9 s on 4 vCPUs (AMD EPYC).", "Together these used 12 vCPU-minutes."]}}